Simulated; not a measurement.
{"formula": "Ca2SnO4", "space_group": "Imma", "property": "infrared spectrum", "method": {"name": "r²SCAN, from the harmonic vibrations at Γ and the Born charges", "program": "dft", "known_error": "In our tests of r²SCAN on 200 measured infrared and Raman lines of 41 crystals, half of the frequencies were within 1.6% and nine in ten within 7%, soft ones worst, but no intensity was compared with a measurement."}, "notes": ["By symmetry, the optical modes are 5Ag + 2B1g + 4B2g + 4B3g, seen in Raman spectra alone; 8B1u + 6B2u + 6B3u, seen in infrared spectra alone; and 4Au, seen in neither.", "Only a few kinds of bond are examined in naming a mode's motion, so it may also stretch others.", "The lines are at their harmonic, transverse frequencies. Stability away from Γ wasn't calculated. Intensities are areas, averaged over directions and for a mole of the formula as it's written. A relative one has the largest as 100, and is null where symmetry forbids the line. Brackets give the direction of the field that is absorbed. Only the main shares of the kinetic energy are given.", "The values leave out spin–orbit coupling.", "The remaining notes are on the crystal's structure and ground state.", "The gap in r²SCAN is typically 20 to 30% too narrow, by our tests."], "caution": "Some of these results are doubtful; see the notes after them.", "values": {"infrared_active_lines": 20, "strongest_line_cm-1": 338, "its_intensity_km_per_mol": 712, "total_intensity_km_per_mol": 4432, "highest_polar_longitudinal_frequency_cm-1": 679, "lines": [{"frequency_cm-1": 115, "symmetry": "Au", "relative_intensity": null, "raman_active": false, "kinetic_energy": "Sn 72%, Ca 17%"}, {"frequency_cm-1": 128, "symmetry": "B3u (∥ a)", "relative_intensity": 1, "raman_active": false, "kinetic_energy": "Sn 66%, Ca 21%"}, {"frequency_cm-1": 131, "symmetry": "B2u (∥ b)", "relative_intensity": 0, "raman_active": false, "kinetic_energy": "Ca 74%, Sn 16%"}, {"frequency_cm-1": 156, "symmetry": "B3u (∥ a)", "relative_intensity": 0, "raman_active": false, "kinetic_energy": "Sn 46%, Ca 43%"}, {"frequency_cm-1": 161, "symmetry": "B2u (∥ b)", "relative_intensity": 13, "raman_active": false, "kinetic_energy": "Ca 80%, O 20%"}, {"frequency_cm-1": 177, "symmetry": "B1u (∥ c)", "relative_intensity": 3, "raman_active": false, "kinetic_energy": "Ca 51%, Sn 34%, O 15%"}, {"frequency_cm-1": 194, "symmetry": "B3g", "relative_intensity": null, "raman_active": true, "kinetic_energy": "Ca 86%"}, {"frequency_cm-1": 209, "symmetry": "B2g", "relative_intensity": null, "raman_active": true, "kinetic_energy": "Ca 82%, O 18%"}, {"frequency_cm-1": 212, "symmetry": "Au", "relative_intensity": null, "raman_active": false, "kinetic_energy": "Ca 58%, Sn 27%, O 15%"}, {"frequency_cm-1": 216, "symmetry": "Ag", "relative_intensity": null, "raman_active": true, "kinetic_energy": "Ca 76%, O 24%"}, {"frequency_cm-1": 223, "symmetry": "B1u (∥ c)", "relative_intensity": 5, "raman_active": false, "kinetic_energy": "Ca 67%, Sn 30%"}, {"frequency_cm-1": 287, "symmetry": "B2u (∥ b)", "relative_intensity": 27, "raman_active": false, "kinetic_energy": "Ca 76%"}, {"frequency_cm-1": 294, "symmetry": "B3g", "relative_intensity": null, "raman_active": true, "kinetic_energy": "O 97%"}, {"frequency_cm-1": 304, "symmetry": "B1g", "relative_intensity": null, "raman_active": true, "kinetic_energy": "O 100%", "motion": "stretches Sn–O"}, {"frequency_cm-1": 304, "symmetry": "B1u (∥ c)", "relative_intensity": 8, "raman_active": false, "kinetic_energy": "Ca 52%, Sn 44%"}, {"frequency_cm-1": 324, "symmetry": "B1g", "relative_intensity": null, "raman_active": true, "kinetic_energy": "O 100%"}, {"frequency_cm-1": 331, "symmetry": "B3u (∥ a)", "relative_intensity": 97, "raman_active": false, "kinetic_energy": "Ca 42%, O 38%, Sn 20%", "motion": "stretches Sn–O"}, {"frequency_cm-1": 333, "symmetry": "Au", "relative_intensity": null, "raman_active": false, "kinetic_energy": "O 75%, Ca 24%"}, {"frequency_cm-1": 338, "symmetry": "B3u (∥ a)", "relative_intensity": 100, "raman_active": false, "kinetic_energy": "Ca 48%, O 43%", "motion": "stretches Sn–O"}, {"frequency_cm-1": 343, "symmetry": "B2u (∥ b)", "relative_intensity": 0, "raman_active": false, "kinetic_energy": "O 89%"}, {"frequency_cm-1": 350, "symmetry": "Ag", "relative_intensity": null, "raman_active": true, "kinetic_energy": "O 83%, Ca 17%"}, {"frequency_cm-1": 352, "symmetry": "B2g", "relative_intensity": null, "raman_active": true, "kinetic_energy": "O 99%", "motion": "stretches Sn–O"}, {"frequency_cm-1": 358, "symmetry": "B1u (∥ c)", "relative_intensity": 78, "raman_active": false, "kinetic_energy": "Ca 61%, O 33%"}, {"frequency_cm-1": 361, "symmetry": "B2u (∥ b)", "relative_intensity": 73, "raman_active": false, "kinetic_energy": "O 67%, Ca 26%"}, {"frequency_cm-1": 386, "symmetry": "B1u (∥ c)", "relative_intensity": 22, "raman_active": false, "kinetic_energy": "O 50%, Sn 30%, Ca 20%"}, {"frequency_cm-1": 389, "symmetry": "B3g", "relative_intensity": null, "raman_active": true, "kinetic_energy": "O 89%", "motion": "stretches Sn–O"}, {"frequency_cm-1": 414, "symmetry": "B3u (∥ a)", "relative_intensity": 23, "raman_active": false, "kinetic_energy": "O 85%"}, {"frequency_cm-1": 433, "symmetry": "B2g", "relative_intensity": null, "raman_active": true, "kinetic_energy": "O 84%, Ca 16%"}, {"frequency_cm-1": 437, "symmetry": "B2u (∥ b)", "relative_intensity": 69, "raman_active": false, "kinetic_energy": "O 81%", "motion": "stretches Sn–O"}, {"frequency_cm-1": 439, "symmetry": "B1u (∥ c)", "relative_intensity": 13, "raman_active": false, "kinetic_energy": "O 81%, Ca 16%"}, {"frequency_cm-1": 445, "symmetry": "Au", "relative_intensity": null, "raman_active": false, "kinetic_energy": "O 99%", "motion": "stretches Sn–O"}, {"frequency_cm-1": 452, "symmetry": "Ag", "relative_intensity": null, "raman_active": true, "kinetic_energy": "O 95%", "motion": "stretches Sn–O"}, {"frequency_cm-1": 469, "symmetry": "B3g", "relative_intensity": null, "raman_active": true, "kinetic_energy": "O 100%"}, {"frequency_cm-1": 500, "symmetry": "B1u (∥ c)", "relative_intensity": 29, "raman_active": false, "kinetic_energy": "O 97%", "motion": "stretches Sn–O"}, {"frequency_cm-1": 509, "symmetry": "Ag", "relative_intensity": null, "raman_active": true, "kinetic_energy": "O 100%"}, {"frequency_cm-1": 543, "symmetry": "B3u (∥ a)", "relative_intensity": 10, "raman_active": false, "kinetic_energy": "O 86%", "motion": "stretches Sn–O"}, {"frequency_cm-1": 571, "symmetry": "B2g", "relative_intensity": null, "raman_active": true, "kinetic_energy": "O 99%", "motion": "stretches Sn–O"}, {"frequency_cm-1": 585, "symmetry": "B1u (∥ c)", "relative_intensity": 53, "raman_active": false, "kinetic_energy": "O 93%", "motion": "stretches Sn–O"}, {"frequency_cm-1": 610, "symmetry": "Ag", "relative_intensity": null, "raman_active": true, "kinetic_energy": "O 99%", "motion": "stretches Sn–O"}]}, "structure": {"cell": {"a": 6.474, "b": 6.645, "c": 9.523}, "sites": [["Ca", "4a", 0, 0, 0], ["Ca", "4e", 0, 0.25, 0.6114], ["Sn", "4c", 0.25, 0.25, 0.25], ["O", "8h", 0, 0.0373, 0.2486], ["O", "8i", 0.24, 0.25, 0.0364]], "relaxed_in": "r²SCAN", "starting_structure": "a guess, made by putting other elements into another crystal's structure, and relaxing or resizing it with learned potentials"}, "ground_state": {"method": "r²SCAN", "program": "dft", "energy_above_hull_meV_per_atom": 77, "magnetic_order": "none"}, "notes_on_the_results": {"notes": ["The second strongest line, at 331 cm⁻¹, is 97% as strong as the strongest, so a small error could make them change places.", "The Born charges, as means over directions and each element's atoms, are 2.33 for Ca, 3.72 for Sn and −2.09 for O. A line's dipole needn't follow from the mean Born charges, since their principal values run from 1.59 to 3.05 for Ca and from 2.85 to 4.63 for Sn.", "The remaining notes are on the crystal's structure and ground state.", "The crystal lies 77 meV per atom above another structure of this formula, a measured one (COD 1529022) in space group Pbam."]}, "run_times": {"this_property": ["r²SCAN DFPT Γ-point phonons, permittivity and Born charges with their ground state (14 atoms, 48 k-points, further k-points of its own for the field's response): 21 s on 16 vCPUs (AMD EPYC)."]}}